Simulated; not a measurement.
{"formula": "LiSrAlF6", "space_group": "P-31c", "property": "relaxed structure and formation energy", "method": {"name": "r²SCAN", "program": "dft", "known_error": "On oxides and halides in our tests, it missed measured formation enthalpies by 0.07 eV per atom and volumes by 1% on average. Its competing phases and elements may have used one too. Put on one zero, their energies agreed within 0.13 meV per atom in nine of ten, but about one magnetic run in fifty ended in another state."}, "notes": ["A learned potential took the relaxation's first steps, and DFT finished it. No distortion of lower symmetry was looked for, except any that an order of spins or orbitals brings, so the crystal may be unstable against one.", "The hull is built from a list of measured and predicted phases of these elements, in the same method. Most of those were relaxed by a learned potential and then loosely by DFT, which in a few left the potential's cell as it was.", "The formation energy is relative to bcc Li, fcc Sr (ferromagnetic in r²SCAN, unlike the real metal; the moments lower that metal by about 8 meV per Sr atom), fcc Al and F₂ molecules.", "The gap of a halide in r²SCAN is typically 25 to 35% too narrow, by our tests."], "values": {"formation_energy_eV_per_atom": -3.867, "energy_above_hull_meV_per_atom": 0, "cohesive_energy_eV_per_atom": 5.23, "band_gap_eV": 8.35, "gap_is_direct": false, "least_direct_gap_eV": 8.38, "density_g_per_cm3": 3.43, "volume_Å3_per_atom": 12.68, "magnetic_order": "none", "dimensions_of_bonding": 3, "is_polar": false, "nearest_neighbours_Å": {"Al–F": 1.81, "Li–F": 2.01, "Sr–F": 2.43}, "neighbours": {"Li": "6 F at 2.01 Å [LiF₆ octahedron, angles 75 to 96°]", "Sr": "6 F at 2.43 Å [SrF₆ octahedron, angles 84 to 96°]", "Al": "6 F at 1.81 Å [AlF₆ octahedron, angles 85 to 94°]", "F": "1 Al at 1.81 Å, 1 Li at 2.01 Å and 1 Sr at 2.43 Å"}, "shortest_distances_of_other_pairs_Å": {"Li–Al": 2.92, "Li–Sr": 3.89, "Sr–Al": 3.89}, "lowest_mixture_of_other_formulas": [{"formula": "Li2Sr7Al6F34", "space_group": "C2/m", "share_of_atoms": 0.681, "formation_energy_eV_per_atom": -4.001, "structure_is_by_analogy": true}, {"formula": "Li3AlF6", "space_group": "C2/c", "share_of_atoms": 0.278, "formation_energy_eV_per_atom": -3.476, "structure_is_from": "the Materials Project"}, {"formula": "SrF2", "space_group": "Fm-3m", "share_of_atoms": 0.042, "formation_energy_eV_per_atom": -4.24, "structure_is_from": "the Materials Project"}], "energy_above_that_mixture_meV_per_atom": -2}, "measured": ["Measured: density 3.45 g/cm³ (trigonal, 300 K).", "Measured: optical gap 10.4 eV (optical absorption edge)."], "structure": {"cell": {"a": 5.06, "c": 10.295}, "sites": [["Li", "2c", "1/3", "2/3", 0.25], ["Sr", "2b", 0, 0, 0], ["Al", "2d", "2/3", "1/3", 0.25], ["F", "12i", 0.029, 0.3862, 0.6491]], "relaxed_in": "r²SCAN", "before_relaxation": {"source": "a calculated one from the Materials Project", "space_group": "P-31c", "cell": {"a": 5.04, "c": 10.247}, "sites": [["Li", "2c", "1/3", "2/3", 0.25], ["Sr", "2b", 0, 0, 0], ["Al", "2d", "2/3", "1/3", 0.25], ["F", "12i", 0.0279, 0.3861, 0.649]]}}, "notes_on_the_results": {"notes": ["Through its 6 F, Li shares edges with 3 Al, and corners with 6 Sr. Through its 6 F, Sr shares corners with 6 Li and 6 Al. Through its 6 F, Al shares edges with 3 Li, and corners with 6 Sr.", "Another structure of this formula, one from the Materials Project in space group P2_1/c, lies 9 meV per atom above the crystal.", "The relaxed crystal is itself among the listed phases, one from the Materials Project, and the Materials Project or the COD lists a sample in its space group.", "No moments survive from a start with parallel spins.", "The band gap is indirect, from a point near k = (0.21, 0.21, 0.33) to Γ. The least direct gap lies at Γ. Here k is in the reciprocal axes of the conventional cell."]}, "run_times": {"relaxation_and_ground_state": ["r²SCAN single point, 2 runs (18 atoms): 25 s (48 k-points, spin-polarised) and 39 s (256 k-points) on 4 vCPUs (Intel Xeon).", "r²SCAN relaxation (18 atoms, 48 k-points, 5 steps): 27 s on 4 vCPUs (Intel Xeon).", "r²SCAN single point with band energies, 3 runs (18 atoms, 48 k-points): from 14 s (bands at 24 k-points) to 20 s (bands at 35 k-points) on 4 vCPUs (Intel Xeon), summing to 52 s.", "Together these used 9.5 vCPU-minutes."]}}